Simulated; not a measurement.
{"formula": "MgZnGe2O6", "space_group": "C2/c", "property": "lattice thermal conductivity", "of": {"temperature_K": 600}, "method": {"name": "the phonons' Boltzmann equation with three-phonon, four-phonon and isotope scattering, and wave-like tunnelling between branches, on forces from r²SCAN", "program": "The DFT code, phono3py 4.13 and FourPhonon 1.3, with our own scripts for the force constants", "known_error": "In our test of r²SCAN near 300 K on 7 crystals with such strongly damped phonons, it was typically a factor of 1.4 from the measured value, and mostly too low."}, "notes": ["Mg and Zn are ordered here on sites with like surroundings, over which a real sample may mix them at random. The conductivity is the ordered model's. Scattering by disorder is left out, so the disordered alloy's may be several times lower, above all where it mixes unlike masses.", "The conductivity is a mean over directions, for the perfect lattice as it is at 0 K, whether or not that survives to this temperature.", "The force constants were fitted to the forces in 70 randomly displaced supercells, with Born charges found by perturbation theory with r²SCAN.", "The strongest bonds set the cubic forces' share, which says little of a loosely held atom.", "The carriers' medians are weighted by the heat that each mode carries, and that of the free path needn't be the product of the other two. These medians follow whichever modes still carry the heat, so more scattering can raise them.", "Branches are counted from the lowest at each wavevector.", "The phonons' mesh has 350 wavevectors, and a listed mode's share of the heat is that of all its equivalent wavevectors together. The modes nearest Γ also stand for the longer waves that the mesh misses, so their shares, and those of the lowest frequencies, depend on the mesh. The four-phonon rates are sampled at random, so the lifetime and share of a mode that is scattered mostly that way can be far off.", "Tunnelling between branches is in the conductivity, and is left out of the shares of the heat and of the medians.", "An element's sites are numbered in the order in which the structure lists them.", "Wavevectors q are in the reciprocal axes of the conventional cell.", "The remaining notes are on the crystal's structure and ground state.", "The gap in r²SCAN is typically 20 to 30% too narrow, by our tests."], "caution": "Some of these results are doubtful; see the notes after them.", "structure": {"cell": {"a": 9.701, "b": 9.017, "c": 5.175, "beta": 102.51}, "sites": [["Mg", "4e", 0, 0.0931, 0.25], ["Zn", "4e", 0, 0.7343, 0.25], ["Ge", "8f", 0.1998, 0.4067, 0.2802], ["O", "8f", 0.1164, 0.0873, 0.6323], ["O", "8f", 0.1168, 0.2551, 0.1152], ["O", "8f", 0.1401, 0.4327, 0.5823]], "relaxed_in": "r²SCAN", "starting_structure": "a calculated one from the Alexandria database"}, "values": {"conductivity_W_per_m_K": 3.0, "conductivity_by_axis_W_per_m_K": {"a": 2.7, "b": 2.4, "c": 3.4}, "principal_conductivities_W_per_m_K": [2.3, 2.4, 4.2], "isotopically_pure_conductivity_W_per_m_K": 3.0, "conductivity_in_100_nm_grains_W_per_m_K": 2.4, "conductivity_by_axis_within_one_100_nm_grain_W_per_m_K": {"a": 2.2, "b": 1.8, "c": 3.0}, "frequency_below_which_heat_is_carried_in_100_nm_grains_cm-1": {"50%": 75, "90%": 307}, "percent_of_heat_by_the_lowest_three_branches_in_100_nm_grains": 65, "lattice_thermal_diffusivity_mm2_per_s": 0.87, "isochoric_heat_capacity_MJ_per_m3_K": 3.41, "heat_carriers": {"median_free_path_nm": 18, "median_speed_km_per_s": 3.4, "median_lifetime_ps": 3.9, "percent_of_heat_capacity_that_carries_half_the_heat": 0.42}, "frequency_below_which_heat_is_carried_cm-1": {"50%": 65, "90%": 272}, "percent_of_heat_by_frequency_cm-1": {"0 to 50": 34, "50 to 100": 38, "100 to 150": 8, "150 to 200": 4, "200 to 250": 5, "250 to 300": 3, "300 to 350": 2, "350 to 400": 1, "over 400": 5}, "percent_of_heat_by_branch": {"1": 15, "2": 36, "3": 21, "4": 3, "5": 2, "6": 1, "7 to 60": 23}, "modes_that_carry_the_most_heat": [{"branch": 2, "at": "q = (0, 1/5, 0)", "equivalent_wavevectors": 2, "frequency_cm-1": 32, "speed_km_per_s": 4.3, "lifetime_ps": 45, "percent_of_heat": 6.4}, {"branch": 3, "at": "q = (1/5, 0, 0)", "equivalent_wavevectors": 2, "frequency_cm-1": 48, "speed_km_per_s": 6.6, "lifetime_ps": 13, "percent_of_heat": 4.2}, {"branch": 2, "at": "q = (1/5, 1/5, 0)", "equivalent_wavevectors": 4, "frequency_cm-1": 36, "speed_km_per_s": 3.4, "lifetime_ps": 26, "percent_of_heat": 4.1}, {"branch": 3, "at": "q = (0, 0, 1/7)", "equivalent_wavevectors": 2, "frequency_cm-1": 67, "speed_km_per_s": 6.9, "lifetime_ps": 6.0, "percent_of_heat": 3.0}, {"branch": 2, "at": "q = (0, 0, 1/7)", "equivalent_wavevectors": 2, "frequency_cm-1": 38, "speed_km_per_s": 4.0, "lifetime_ps": 16, "percent_of_heat": 2.7}, {"branch": 2, "at": "q = (0, 1/5, 1/7)", "equivalent_wavevectors": 4, "frequency_cm-1": 44, "speed_km_per_s": 3.6, "lifetime_ps": 13, "percent_of_heat": 2.6}, {"branch": 3, "at": "q = (0, 1/5, 0)", "equivalent_wavevectors": 2, "frequency_cm-1": 43, "speed_km_per_s": 5.7, "lifetime_ps": 10, "percent_of_heat": 2.6}, {"branch": 3, "at": "q = (1/5, 1/5, 0)", "equivalent_wavevectors": 4, "frequency_cm-1": 65, "speed_km_per_s": 6.1, "lifetime_ps": 5.0, "percent_of_heat": 2.5}], "heat_capacity_weighted_anharmonic_linewidth_percent_of_frequency": 4.0, "cubic_forces_at_classical_thermal_displacements_percent_of_harmonic": 21, "four_phonon_percent_of_heat_carrying_phonons_scattering": 16, "tunnelling_percent_of_conductivity": 22}, "ground_state": {"method": "r²SCAN", "program": "dft", "energy_above_hull_meV_per_atom": 20, "magnetic_order": "none"}, "notes_on_the_results": {"notes": ["The direction of the lowest principal value lies 27° from a.", "The conductivity would be 17% higher without four-phonon scattering, and 1% lower in the relaxation-time approximation.", "Our own correction for the longest sound waves, which phono3py's mesh samples poorly, gives 14% of the conductivity.", "The grains' walls are taken to scatter every phonon. The conductivity in grains includes 0.65 W/(m K) of tunnelling, which was calculated again with the walls' scattering added to the modes' widths. The values by axis within one grain include tunnelling.", "Tunnelling isn't calculated again for the mean values without four-phonon scattering and with one isotope of each element, but is held at 0.65 W/(m K).", "By the fitted force constants, the lowest optical mode at Γ is 96 cm⁻¹, with 65% of its kinetic energy on Zn and 28% on Ge; and the lowest mode of the waves that double the cell, at q = (1/2, 1/2, 0), is 64 cm⁻¹, with 47% of its kinetic energy on Ge, 26% on Zn and 23% on O (11% on O3). A mode can be low because its atoms are heavy, so these shares needn't show which atom is held most loosely.", "At 600 K its phonons are strongly damped. Heat then also shifts their frequencies, which is left out, and can change the value by a third or more.", "A separate calculation of its harmonic spectrum, by frozen waves, found no imaginary mode at its own wavevectors."]}, "run_times": {"this_property": ["Drawing of randomly displaced supercells: 2 s on 4 vCPUs (Intel Xeon).", "r²SCAN single point, 68 runs: from 5 s (60 atoms, 2×2×2 k-mesh) to 26 s (100 atoms, 2×2×2 k-mesh) on 16 vCPUs (AMD EPYC), summing to 14 min.", "r²SCAN single point, 6 runs: from 18 s (60 atoms, 6 k-points) to 22 s (100 atoms, 2 k-points) on 4 vCPUs (AMD EPYC), summing to 2.0 min.", "r²SCAN DFPT permittivity and Born charges with their ground state (20 atoms, 48 k-points, further k-points of its own for the field's response): 20 s on 16 vCPUs (AMD EPYC).", "phono3py and FourPhonon, phonon Boltzmann transport with three-phonon scattering and randomly sampled four-phonon processes, after a fit of force constants to given forces (20 atoms, 350 three-phonon q-points): 6.1 min on 16 vCPUs (AMD EPYC).", "Together these used 5.5 vCPU-hours."]}}